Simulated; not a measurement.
{"formula": "SrNi(SeO4)2", "space_group": "R-3", "property": "relaxed structure and formation energy", "method": {"name": "r²SCAN+U (U = 2.4 eV on Ni)", "program": "dft", "known_error": "On oxides and halides with a U in our tests, it missed measured formation enthalpies by 0.03 eV per atom and volumes by 1% on average. Its competing phases and elements may have used any of our builds. Put on one zero, their energies agreed within 0.13 meV per atom in nine of ten, but about one magnetic run in fifty ended in another state."}, "notes": ["A learned potential took the relaxation's first steps, and DFT finished it. No distortion of lower symmetry was looked for, except any that an order of spins or orbitals brings, so the crystal may be unstable against one.", "The hull is built from a list of measured and predicted phases of these elements, in the same method. Most of those were relaxed by a learned potential and then loosely by DFT, which in a few left the potential's cell as it was.", "The energies of the metals with a U, and of O₂, F₂ and Cl₂, each have a shift that is fitted to measured formation enthalpies.", "A label such as O1 counts that element's sites, in the structure's order.", "The formation energy is relative to fcc Sr (ferromagnetic in r²SCAN, unlike the real metal; the moments lower that metal by about 8 meV per Sr atom), Ni's fitted energy, trigonal Se and O₂'s fitted energy.", "Our list of phases has no other structure of this formula, so none was compared.", "In our tests on oxides of divalent Mn or Ni, the gap in r²SCAN with a U was mostly too narrow, by up to 1.8 eV.", "r²SCAN+U can choose the wrong magnetic order, or give one to a crystal that really has none."], "caution": "Some of these results are doubtful; see the notes after them.", "structure": {"cell": {"a": 4.925, "c": 21.7}, "sites": [["Sr", "3a", 0, 0, 0], ["Ni", "3b", 0, 0, 0.5], ["Se", "6c", 0, 0, 0.244], ["O", "6c", 0, 0, 0.32], ["O", "18f", 0.0028, 0.3239, 0.2234]], "relaxed_in": "r²SCAN+U (U = 2.4 eV on Ni)", "before_relaxation": {"source": "a calculated one from the Alexandria database", "space_group": "R-3", "cell": {"a": 4.989, "c": 22.244}, "sites": [["Sr", "3a", 0, 0, 0], ["Ni", "3b", 0, 0, 0.5], ["Se", "6c", 0, 0, 0.2434], ["O", "6c", 0, 0, 0.3188], ["O", "18f", 0.005, 0.3266, 0.2232]]}}, "values": {"formation_energy_eV_per_atom": -1.423, "energy_above_hull_meV_per_atom": 48, "band_gap_eV": 3.86, "gap_is_direct": false, "least_direct_gap_eV": 4.17, "density_g_per_cm3": 4.72, "volume_Å3_per_atom": 12.66, "magnetic_order": "ferromagnetic", "kind_of_order_is_decided_in_this_method": false, "net_moment_μB_per_formula_unit": 2.0, "dimensions_of_bonding": 3, "is_polar": false, "nearest_neighbours_Å": {"Se–O": 1.65, "Ni–O": 2.07, "Sr–O": 2.86}, "neighbours": {"Sr": "12 O (6 at 2.86 and 6 at 2.92 Å) [SrO₁₂ cuboctahedron]", "Ni": "6 O at 2.07 Å [NiO₆ octahedron]", "Se": "4 O at 1.65 Å [SeO₄ tetrahedron, angles 106 to 113°]", "O1": "1 Se at 1.65 Å and 3 Sr at 2.86 Å", "O2": "1 Se at 1.65 Å, 1 Ni at 2.07 Å (Se–O–Ni 125°) and 1 Sr at 2.92 Å"}, "lowest_mixture_of_other_formulas": [{"formula": "NiSeO4", "space_group": "Cmcm", "share_of_atoms": 0.5, "formation_energy_eV_per_atom": -0.986, "structure_is_from": "the Materials Project"}, {"formula": "SrSeO4", "space_group": "P2_1/c", "share_of_atoms": 0.5, "formation_energy_eV_per_atom": -1.955, "structure_is_from": "the Materials Project"}], "energy_above_that_mixture_meV_per_atom": 48}, "notes_on_the_results": {"notes": ["The lowest orders that were compared lie within 1 meV per magnetic atom of each other, so in this method the crystal would order only below about 10 K, if at all, unless other pairs of spins couple more strongly.", "Through its 12 O, Sr shares edges with 6 Sr and 6 Se, and corners with 6 Ni. Through its 6 O, Ni shares corners with 6 Sr and 6 Se. Through its 4 O, Se shares edges with 3 Sr, and corners with 3 Ni.", "The relaxed crystal is itself among the listed phases, one from Alexandria.", "The magnetic order is undecided, since the lowest states are too close to rank with confidence.", "The gap depends on the order: in r²SCAN+U and on the same k-points, another state, with opposed spins and no net moment, has a gap that is 0.06 eV wider.", "Occupations of the d shells' natural orbitals, out of 1 for each spin, with U = 2.4 eV on Ni: Ni, majority 1.00 × 3, 0.99 × 2 and minority 1.00, 0.99 × 2, 0.12 × 2.", "The band gap is indirect, from the zone-boundary point k = (0.5, 0, 0.5) to Γ. Both edges of the gap belong to the majority spin. The least direct gap within one spin lies at Γ. Here k is in the reciprocal axes of the conventional cell."]}, "run_times": {"relaxation_and_ground_state": ["The learned potential PET-OMat, first guess at the structure, which DFT may not use (12 atoms): 8 s on 4 vCPUs (AMD EPYC).", "r²SCAN+U single point, 7 runs: from 6 s (12 atoms, 49 k-points, light settings) to 12 s (12 atoms, 64 k-points, spin-polarised) on 4 vCPUs (AMD EPYC), summing to 63 s.", "r²SCAN+U single point, 4 runs (spin-polarised): from 7 s (24 atoms, 24 k-points, light settings) to 12 s (24 atoms, 128 k-points) on 16 vCPUs (AMD EPYC), summing to 36 s.", "r²SCAN+U relaxation (12 atoms, 64 k-points, spin-polarised, 7 steps): 11 s on 16 vCPUs (AMD EPYC).", "r²SCAN+U single point with band energies, 2 runs (12 atoms, 256 k-points, spin-polarised): 7 s (bands at 12 k-points) and 11 s (bands at 68 k-points) on 16 vCPUs (AMD EPYC).", "Together these used 22 vCPU-minutes."]}}